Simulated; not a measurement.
{"formula": "YIr2", "space_group": "Fd-3m", "property": "relaxed structure and ground state", "method": {"name": "BLYP", "program": "dft", "in_general": "The crystal is relaxed with density functional theory in a plane-wave PAW code, using BLYP, a GGA functional, with spin. DFT starts from a learned potential's guess (PET-MAD or PET-OMat) where that lies near the starting structure, and from the starting structure too where the guess goes far. A few collinear magnetic orders are tried wherever a moment survives, and the relaxation keeps the starting symmetry unless such an order lowers it. All this is at 0 K, for perfectly ordered crystals, without zero-point energy, spin–orbit coupling, a Hubbard U or long-range dispersion forces."}, "structure": {"origin_choice": 2, "cell": {"a": 7.692}, "sites": [["Y", "8a", 0.125, 0.125, 0.125], ["Ir", "16d", 0.5, 0.5, 0.5]], "relaxed_in": "BLYP", "starting_structure": "a measured one from the Crystallography Open Database", "before_relaxation": {"space_group": "Fd-3m", "origin_choice": 2, "cell": {"a": 7.5}, "sites": [["Y", "8a", 0.125, 0.125, 0.125], ["Ir", "16d", 0.5, 0.5, 0.5]]}}, "values": {"volume_Å3_per_atom": 18.97, "density_g_per_cm3": 13.81, "formation_energy_eV_per_atom": -0.923, "band_gap_eV": 0.0, "magnetic_order": "none"}, "measured": ["Measured at an unlisted temperature: a = 7.500 Å (Compton and Matthias, Acta Crystallographica 12, 651, 1959; COD 2310885). The relaxed volume is 7.9% larger."], "notes_on_the_results": {"notes": ["Relaxed YIr₂: space group Fd-3m, 6 atoms in the primitive cell, 18.97 Å³ per atom, 13.81 g/cm³", "Neighbours: Y has 12 Ir at 3.19 Å and 4 Y at 3.33 Å. Ir has 6 Ir at 2.72 Å and 6 Y at 3.19 Å [icosahedron].", "Formation energy: −0.923 eV per atom, from hcp Y (space group P6_3/mmc) and fcc Ir (space group Fm-3m).", "Magnetism: no moments. No lower state came from starting with parallel spins.", "Band gap (BLYP): none, so it is a metal. The density of states at the Fermi level, averaged over about 0.1 eV, is 0.53 per eV per atom."]}, "run_times": {"this_calculation": ["BLYP single point, 5 runs (6 atoms): from 5 s (5×5×5 k-mesh, spin-polarised) to 10 s (9×9×9 k-mesh) on 4 vCPUs (AMD EPYC), summing to 35 s.", "BLYP relaxation (6 atoms, 7×7×7 k-mesh, 5 steps): 7 s on 4 vCPUs (AMD EPYC).", "BLYP single point with band energies (6 atoms, 7×7×7 k-mesh, bands at 72 k-points): 7 s on 4 vCPUs (AMD EPYC).", "Together these used 3.3 vCPU-minutes."]}}